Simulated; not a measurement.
{"formula": "NaBrO2", "space_group": "P2_1/c", "property": "elastic stiffness", "method": {"name": "r²SCAN, from the stresses under strains of about 1% with the atoms relaxed, at 0 K", "program": "dft", "known_error": "In our tests of r²SCAN on semiconductors and insulators without moments, the bulk modulus was typically 6% from the measured one (167 crystals), and the shear modulus 4%, mostly too high (57)."}, "notes": ["The constants are the independent ones, in Voigt's notation, with x along a and y in the plane of a and b.", "The first three moduli are a polycrystal's, as Hill's means of Reuss's and Voigt's bounds, and they give the sound speeds and the Debye temperature. The hydrostatic bulk modulus is a single crystal's, in the limit of zero pressure. The minimum conductivity is Cahill's estimate of what vibrations alone would carry in the same solid fully disordered, at high temperature, and isn't the crystal's.", "An elastically stable crystal can still have unstable vibrations.", "The remaining notes are on the crystal's structure and ground state.", "The gap in r²SCAN is typically 20 to 30% too narrow, by our tests."], "caution": "Some of these results are doubtful; see the notes after them.", "structure": {"cell": {"a": 4.334, "b": 11.197, "c": 6.324, "beta": 118.03}, "sites": [["Na", "4e", 0.1144, 0.1543, 0.1085], ["Br", "4e", 0.3721, 0.08, 0.701], ["O", "4e", 0.216, 0.5441, 0.7623], ["O", "4e", 0.4566, 0.1954, 0.9062]], "relaxed_in": "r²SCAN", "starting_structure": "a calculated one from the Materials Project"}, "values": {"bulk_modulus_GPa": 20.5, "shear_modulus_GPa": 10.6, "young_modulus_GPa": 27.2, "poisson_ratio": 0.28, "elastically_stable": true, "elastic_constants_GPa": {"C11": 57.9, "C12": 10.2, "C13": 8.4, "C22": 36.0, "C23": 18.0, "C33": 24.3, "C44": 20.2, "C55": 8.2, "C66": 6.7, "C15": -1.4, "C25": 2.7, "C35": -0.9, "C46": -1.2}, "density_g_per_cm3": 3.31, "hydrostatic_bulk_modulus_GPa": 19.6, "bulk_modulus_bounds_GPa": [19.6, 21.3], "shear_modulus_bounds_GPa": [8.8, 12.5], "universal_anisotropy_index": 2.2, "bulk_over_shear_modulus": 1.93, "young_moduli_along_x_y_z_GPa": [53.9, 20.9, 14.5], "linear_compressibilities_along_x_y_z_per_TPa": [11.3, 9.12, 30.6], "longitudinal_sound_speed_km_per_s": 3.23, "transverse_sound_speed_km_per_s": 1.79, "mean_sound_speed_km_per_s": 2.0, "debye_temperature_K": 231, "minimum_lattice_thermal_conductivity_W_per_m_K": 0.58}, "ground_state": {"method": "r²SCAN", "program": "dft", "energy_above_hull_meV_per_atom": 331, "magnetic_order": "none"}, "notes_on_the_results": {"notes": ["The crystal is so anisotropic that its polycrystal's shear modulus, and what follows from that, is only a rough guide.", "The remaining notes are on the crystal's structure and ground state.", "Learned potentials relaxed some other structures of this formula and put them higher, and DFT didn't calculate them, so one may still be lower."]}, "run_times": {"this_property": ["r²SCAN relaxation in a fixed cell for the elastic constants, 9 runs (16 atoms, 80 k-points): from 9 s to 27 s (both of those: 5 steps) on 16 vCPUs, summing to 2.7 min."]}}